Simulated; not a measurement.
{"material": "amorphous SiO₂/largely crystalline HfO₂ with an oxide layer of 75% Nb and 25% Mg", "family": "dipole layers between amorphous silica and largely crystalline hafnia", "design": {"dopant": "Mg", "codopant": "Nb", "share": 75}, "added_cations_1e14_per_cm2": {"Mg": 1.81, "Nb": 5.44}, "method": "Learned potentials made this structure. NEP89 quenched the two films, and PET-MAD relaxed them, and then, with every mass set to 25 u, melted the middle of the stack at 5000 K, held it at 3200 K for 4.5 ps, cooled it to 1400 K in 9 ps and then to 100 K, and relaxed it. r²SCAN at 500 eV (PAW, Γ point, dipole correction) then relaxed it for up to 12 steps, towards 0.12 eV/Å. Atoms tagged 0 stayed where the potentials put them, and those tagged 2 moved as one body. The undoped stacks' and crystalline oxides' values were calculated beforehand in the DFT code, with the same PAW files. A threshold shift is the vacuum step of a blank, which is the same stack with a layer of HfO₂, less this stack's.", "check_against_measurements": "This method missed its check: for six elements, differences between mean shifts were 0.32 V off, where 0.25 was allowed and predicting no change gives 0.44. That supports a large change's direction, and not its size. The other quantities are unchecked. No measured shift was compared for Nb.", "limits": "There is no silicon channel, gate metal or fixed charge, and the layer was put at the interface by hand. The potentials have no explicit long-range electrostatics. PET-MAD's energies favour large dipoles more than r²SCAN's do, so it probably exaggerates differences between layers. The slab's free faces can set its gap. The melt's height is fixed by an assumed volume for each oxide, which the added thickness mostly repeats.", "note": "This is one small glass. Its step scatters from glass to glass by 0.6 to 1.2 V, depending on the layer, so only the mean of many is a prediction. A state's shares are as the DFT code divides it among the atoms, and another division would give other shares.", "zero_of_the_shifts": "The blank only adds HfO₂ to HfO₂, which should shift nothing, yet its vacuum step lies 0.26 ± 0.05 V from that of the stack with no layer, for an unknown cause. So the zero of these shifts is unsure by about that much, and those from the blank were mostly more negative than the measured ones. This layer's mean shift is negative from the blank and positive from the stack with no layer, so the calculation doesn't show which way it moves a threshold.", "threshold_shift_of_all_cells_V": {"mean": -0.23, "standard_error": 0.07, "cells": 128, "mean_from_the_stack_with_no_layer": 0.035}, "r2SCAN": {"vacuum_step_hafnia_less_silica_eV": -1.373, "slab_gap_eV": 2.836, "highest_filled_state_shares": {"O": 0.95, "Si": 0.04, "Hf": 0.0, "Nb": 0.0, "Mg": 0.02}, "lowest_empty_state_shares": {"O": 0.32, "Si": 0.0, "Hf": 0.03, "Nb": 0.64, "Mg": 0.0}, "threshold_shift_V": 0.271, "largest_force_left_eV_per_angstrom": 0.084, "dopants": {"Mg": {"effective_coordination_number": 4.7, "oxygen_bond_angstrom": 2.024, "share_of_its_oxygens_on_Si": 0.56, "share_of_its_oxygens_on_Hf": 0.44}, "Nb": {"effective_coordination_number": 5.02, "oxygen_bond_angstrom": 1.944, "share_of_its_oxygens_on_Si": 0.23, "share_of_its_oxygens_on_Hf": 0.69}}, "Si_O_Si_bridges": 40, "oxygens_on_one_Si": 16, "O_O_bonds": 0}, "structure_from_the_learned_potentials": {"cell_angstrom": [10.5, 10.5, 29.0], "elements": "O Si O Si O O Si Si O Si O Si O O O O Si O O O O Si Si O O O Si O O O O O Si O O O O Si O O O O Si O O Si Si Si O O O Si O O Si O O O O O O Si Si O O O O O Si Si Si Si O O O O O Hf O Hf O Hf O O O O Hf O O O Hf O O O Hf Hf O O O O O Hf O O O Hf O O O O O Hf Hf Hf Hf Hf Hf O O Hf O O O O Hf Hf O Hf O O Hf O Hf O O O O Hf Hf Hf O O O O O O O O Nb O O Nb Nb Mg Nb O O O O Mg O O Nb O O O O Nb O", "tags": "1100011110000011101010000110011010101000100101000000110010011111111111001212111211112212122112111112212212221221121221222122121222221111221212111111111111111111111111111", "positions_angstrom": [[5.374, 2.055, 16.584], [6.566, 1.108, 10.434], [5.775, 4.204, 5.438], [0.482, 7.724, 6.081], [7.397, 4.171, 7.447], [2.681, 3.805, 9.989], [2.388, 2.81, 14.379], [4.504, 1.715, 17.968], [9.014, 3.427, 11.227], [7.151, 4.893, 6.001], [1.87, 5.605, 8.316], [2.647, 4.184, 8.327], [4.549, 8.046, 6.339], [10.038, 4.964, 7.312], [6.791, 2.419, 9.507], [7.275, 5.112, 9.973], [6.451, 6.49, 9.694], [0.224, 9.252, 5.536], [7.539, 7.708, 9.659], [6.677, 8.81, 7.452], [5.108, 1.04, 11.114], [1.114, 0.074, 5.989], [10.056, 5.0, 5.681], [2.691, 8.866, 8.242], [0.391, 0.531, 7.357], [1.371, 5.354, 11.805], [2.534, 4.249, 11.592], [0.072, 7.45, 7.656], [1.223, 1.496, 5.208], [10.332, 6.148, 9.879], [9.083, 0.289, 15.57], [8.544, 4.627, 5.177], [2.422, 8.918, 9.822], [0.797, 4.043, 5.201], [3.401, 1.541, 14.52], [3.434, 2.932, 5.492], [6.805, 10.251, 9.612], [5.918, 7.465, 6.97], [4.088, 4.281, 7.591], [10.306, 6.548, 5.199], [3.136, 10.378, 12.506], [8.363, 1.619, 7.542], [0.286, 5.98, 8.337], [10.114, 1.098, 12.296], [2.669, 10.062, 6.042], [8.001, 4.689, 11.376], [9.507, 0.617, 8.165], [7.537, 9.067, 8.797], [5.611, 6.534, 8.262], [2.092, 7.518, 6.029], [8.942, 9.605, 8.269], [4.738, 3.371, 6.395], [7.752, 1.213, 11.552], [9.695, 1.315, 9.649], [7.131, 2.637, 7.932], [1.788, 3.089, 7.454], [8.148, 9.166, 13.326], [5.706, 2.26, 7.165], [6.842, 6.506, 6.033], [6.729, 4.466, 12.484], [1.349, 9.941, 10.352], [9.262, 1.803, 11.121], [4.437, 10.109, 11.538], [5.562, 6.668, 11.08], [3.968, 4.823, 12.117], [3.956, 9.252, 10.298], [4.304, 9.516, 14.697], [2.063, 7.442, 10.446], [3.107, 10.472, 14.165], [0.783, 6.715, 11.12], [1.808, 2.898, 5.817], [3.081, 8.616, 6.677], [0.104, 7.725, 12.24], [2.019, 8.909, 23.819], [6.529, 4.582, 15.507], [5.519, 8.907, 23.815], [4.31, 0.19, 18.255], [0.544, 6.166, 19.605], [9.282, 5.568, 14.627], [3.77, 2.509, 23.381], [3.18, 2.65, 17.946], [2.931, 9.251, 18.5], [4.578, 8.044, 19.286], [10.122, 9.905, 17.909], [3.772, 3.979, 21.991], [7.272, 3.978, 22.0], [7.204, 0.979, 16.065], [2.028, 6.466, 23.764], [6.934, 9.161, 15.964], [0.269, 3.982, 22.003], [7.269, 2.505, 23.386], [8.682, 5.979, 12.012], [5.954, 10.002, 20.234], [9.019, 6.465, 23.771], [1.551, 3.445, 17.159], [3.762, 6.212, 19.421], [2.193, 5.173, 20.196], [8.807, 2.38, 19.523], [9.139, 5.263, 20.112], [2.023, 3.658, 23.811], [7.273, 1.252, 21.8], [8.548, 8.845, 17.263], [3.778, 6.507, 21.805], [0.262, 1.256, 21.805], [6.583, 0.511, 14.205], [5.522, 5.096, 22.288], [0.267, 9.227, 22.006], [7.272, 6.505, 21.809], [6.701, 7.139, 13.7], [3.768, 9.227, 21.999], [9.017, 3.656, 23.819], [0.061, 0.705, 19.456], [0.535, 0.416, 16.146], [3.771, 7.758, 23.392], [8.928, 7.358, 13.403], [0.269, 7.76, 23.399], [9.019, 5.097, 22.295], [1.793, 10.34, 19.919], [5.521, 1.213, 23.751], [7.27, 7.757, 23.395], [3.768, 1.252, 21.8], [7.428, 4.969, 18.178], [7.272, 9.224, 22.001], [5.521, 6.463, 23.765], [6.388, 7.839, 20.155], [0.268, 2.509, 23.389], [4.351, 5.287, 17.564], [5.52, 10.341, 22.282], [0.272, 6.508, 21.814], [9.017, 8.908, 23.823], [2.018, 10.344, 22.288], [5.517, 3.655, 23.812], [5.927, 4.028, 17.372], [2.784, 4.049, 15.377], [8.304, 2.54, 14.305], [7.888, 2.817, 16.926], [2.018, 1.217, 23.756], [9.018, 10.345, 22.289], [7.127, 0.987, 19.685], [2.022, 5.098, 22.289], [2.033, 9.97, 16.936], [9.016, 1.214, 23.762], [8.886, 10.408, 20.212], [5.563, 5.819, 20.161], [4.318, 6.252, 14.391], [5.53, 9.261, 12.346], [7.613, 7.92, 18.73], [5.676, 2.433, 18.966], [9.011, 4.0, 18.656], [1.488, 6.724, 15.075], [1.081, 2.332, 15.332], [6.197, 9.124, 14.145], [8.292, 3.998, 15.323], [0.988, 10.163, 12.202], [5.445, 5.827, 12.774], [1.488, 10.216, 14.338], [1.66, 5.537, 17.211], [2.01, 7.536, 19.298], [3.425, 7.691, 16.89], [8.503, 0.62, 13.441], [10.027, 6.957, 17.883], [0.422, 4.178, 18.83], [3.2, 6.216, 15.926], [0.452, 1.803, 17.756], [9.839, 4.375, 16.659], [9.448, 7.865, 15.565], [7.496, 0.178, 17.89], [10.49, 6.306, 16.14], [2.183, 3.129, 12.785]]}, "structure_after_r2SCAN": {"cell_angstrom": [10.5, 10.5, 29.0], "elements": "O Si O Si O O Si Si O Si O Si O O O O Si O O O O Si Si O O O Si O O O O O Si O O O O Si O O O O Si O O Si Si Si O O O Si O O Si O O O O O O Si Si O O O O O Si Si Si Si O O O O O Hf O Hf O Hf O O O O Hf O O O Hf O O O Hf Hf O O O O O Hf O O O Hf O O O O O Hf Hf Hf Hf Hf Hf O O Hf O O O O Hf Hf O Hf O O Hf O Hf O O O O Hf Hf Hf O O O O O O O O Nb O O Nb Nb Mg Nb O O O O Mg O O Nb O O O O Nb O", "tags": "1100011110000011101010000110011010101000100101000000110010011111111111001212111211112212122112111112212212221221121221222122121222221111221212111111111111111111111111111", "positions_angstrom": [[5.566, 1.947, 16.429], [6.638, 1.129, 10.425], [5.775, 4.204, 5.438], [0.482, 7.724, 6.081], [7.397, 4.171, 7.447], [2.724, 3.76, 9.949], [2.552, 2.699, 14.247], [4.71, 1.584, 17.808], [9.142, 3.424, 11.111], [7.151, 4.893, 6.001], [1.87, 5.605, 8.316], [2.647, 4.184, 8.327], [4.549, 8.046, 6.339], [10.038, 4.964, 7.312], [6.815, 2.449, 9.509], [7.374, 5.118, 9.884], [6.499, 6.468, 9.653], [0.224, 9.252, 5.536], [7.558, 7.708, 9.65], [6.677, 8.81, 7.452], [5.192, 1.052, 11.12], [1.114, 0.074, 5.989], [10.056, 5.0, 5.681], [2.691, 8.866, 8.242], [0.391, 0.531, 7.357], [1.496, 5.309, 11.782], [2.629, 4.182, 11.542], [0.072, 7.45, 7.656], [1.223, 1.496, 5.208], [10.406, 6.148, 9.892], [9.251, 0.198, 15.364], [8.544, 4.627, 5.177], [2.498, 8.895, 9.817], [0.797, 4.043, 5.201], [3.57, 1.44, 14.403], [3.434, 2.932, 5.492], [6.826, 10.268, 9.6], [5.918, 7.465, 6.97], [4.088, 4.281, 7.591], [10.306, 6.548, 5.199], [3.265, 10.31, 12.415], [8.363, 1.619, 7.542], [0.286, 5.98, 8.337], [10.232, 1.096, 12.235], [2.669, 10.062, 6.042], [8.114, 4.668, 11.268], [9.507, 0.617, 8.165], [7.537, 9.067, 8.797], [5.611, 6.534, 8.262], [2.092, 7.518, 6.029], [8.942, 9.605, 8.269], [4.738, 3.371, 6.395], [7.861, 1.216, 11.497], [9.781, 1.311, 9.613], [7.131, 2.637, 7.932], [1.788, 3.089, 7.454], [8.253, 9.095, 13.141], [5.706, 2.26, 7.165], [6.842, 6.506, 6.033], [6.87, 4.379, 12.372], [1.408, 9.895, 10.34], [9.371, 1.805, 11.076], [4.56, 10.083, 11.447], [5.602, 6.598, 11.025], [4.085, 4.697, 12.06], [4.049, 9.269, 10.195], [4.447, 9.4, 14.577], [2.204, 7.407, 10.444], [3.262, 10.372, 14.065], [0.918, 6.675, 11.097], [1.808, 2.898, 5.817], [3.081, 8.616, 6.677], [0.241, 7.674, 12.209], [2.23, 8.644, 23.546], [6.629, 4.424, 15.358], [5.731, 8.642, 23.542], [4.538, 0.054, 18.093], [0.745, 5.99, 19.358], [9.364, 5.495, 14.497], [3.982, 2.245, 23.108], [3.4, 2.537, 17.798], [3.158, 9.099, 18.288], [4.798, 7.846, 19.047], [10.333, 9.752, 17.662], [3.984, 3.714, 21.717], [7.483, 3.713, 21.726], [7.38, 0.882, 15.888], [2.24, 6.201, 23.491], [7.105, 9.005, 15.773], [0.48, 3.717, 21.73], [7.48, 2.24, 23.113], [8.797, 5.937, 11.917], [6.183, 9.765, 19.972], [9.23, 6.2, 23.498], [1.758, 3.308, 16.999], [3.944, 6.043, 19.241], [2.379, 4.958, 19.931], [8.996, 2.181, 19.304], [9.328, 5.062, 19.867], [2.234, 3.393, 23.538], [7.485, 0.988, 21.527], [8.735, 8.707, 17.037], [3.989, 6.243, 21.532], [0.473, 0.991, 21.532], [6.712, 0.408, 14.069], [5.734, 4.832, 22.014], [0.478, 8.963, 21.732], [7.484, 6.241, 21.536], [6.825, 7.053, 13.564], [3.979, 8.962, 21.726], [9.229, 3.392, 23.546], [0.269, 0.518, 19.245], [0.706, 0.295, 15.983], [3.982, 7.494, 23.119], [9.051, 7.312, 13.289], [0.48, 7.496, 23.126], [9.231, 4.833, 22.022], [1.997, 10.142, 19.702], [5.732, 0.949, 23.478], [7.481, 7.493, 23.122], [3.98, 0.988, 21.526], [7.68, 4.854, 17.894], [7.483, 8.96, 21.728], [5.732, 6.198, 23.492], [6.604, 7.615, 19.898], [0.479, 2.245, 23.116], [4.496, 5.182, 17.34], [5.732, 10.076, 22.009], [0.483, 6.243, 21.54], [9.229, 8.644, 23.55], [2.229, 10.08, 22.015], [5.728, 3.391, 23.539], [6.09, 3.933, 17.251], [2.96, 3.943, 15.224], [8.43, 2.458, 14.128], [8.08, 2.689, 16.751], [2.229, 0.953, 23.483], [9.229, 10.08, 22.016], [7.326, 0.783, 19.45], [2.234, 4.833, 22.016], [2.274, 9.935, 16.765], [9.227, 0.95, 23.489], [9.096, 10.183, 19.953], [5.77, 5.549, 19.855], [4.477, 6.186, 14.269], [5.66, 9.195, 12.198], [7.809, 7.738, 18.477], [5.896, 2.283, 18.806], [9.206, 3.792, 18.404], [1.64, 6.566, 14.882], [1.255, 2.219, 15.188], [6.324, 9.009, 13.992], [8.413, 3.903, 15.151], [1.116, 10.181, 12.166], [5.565, 5.714, 12.685], [1.64, 10.116, 14.207], [1.814, 5.416, 17.055], [2.206, 7.378, 19.11], [3.553, 7.606, 16.697], [8.628, 0.524, 13.314], [10.207, 6.827, 17.673], [0.597, 4.002, 18.612], [3.348, 6.102, 15.774], [0.658, 1.671, 17.592], [10.04, 4.222, 16.425], [9.664, 7.78, 15.365], [7.717, 0.014, 17.662], [10.655, 6.157, 15.952], [2.277, 3.014, 12.671]]}, "run_times": ["melt and quench of 2 cells with the learned potential PET-MAD, 64 runs (169 atoms): 3,470 to 7,090 s each on 4 vCPUs (AMD EPYC, Intel Xeon).", "r²SCAN relaxation, 128 runs (169 atoms): 114 to 1,054 s each on 16 vCPUs (AMD EPYC, Intel Xeon).", "HSE06 single point, 4 runs (169 atoms): 475 to 845 s each on 16 vCPUs (AMD EPYC, Intel Xeon)."]}